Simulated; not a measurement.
{"formula": "Mo2GaB", "space_group": "P6_3/mmc", "property": "Bader charges", "method": {"name": "r²SCAN, with Bader's analysis of the density", "program": "our DFT code", "known_error": "In our tests on over 100 crystals, our DFT code's and VASP's mean charges of an element differed by 0.01 e in the median, and by about 0.3 e at most, in perchlorates, where our DFT code's match a calculation with all the electrons."}, "notes": ["A Bader charge is not an oxidation state: in a salt it's usually smaller, and in an alloy it also counts how the atoms share the space.", "Our own script averages the atoms' charges, and gives any maximum of the density on a bond between two like atoms of a non-metal or metalloid to those atoms.", "Electrons between the atoms, as in an electride, count as an atom's unless the density has a maximum there."], "values": {"mean_charges_e": {"Mo": 0.63, "Ga": -0.25, "B": -1.01}, "mean_basin_volumes_Å3": {"Mo": 14.4, "Ga": 16.0, "B": 9.2}}, "structure": {"cell": {"a": 3.137, "c": 12.699}, "sites": [["Mo", "4f", "1/3", "2/3", 0.5935], ["Ga", "2c", "1/3", "2/3", 0.25], ["B", "2a", 0, 0, 0]], "relaxed_in": "r²SCAN", "starting_structure": "a calculated one from the Open Quantum Materials Database"}, "ground_state": {"method": "r²SCAN", "program": "our DFT code", "energy_above_hull_meV_per_atom": 97, "magnetic_order": "none"}, "run_times": {"this_property": ["Our DFT code, r²SCAN single point with Bader charges (8 atoms, 1,024 k-points): 16 s on 4 vCPUs (AMD EPYC)."]}}